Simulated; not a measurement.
{"formula": "Fe5Pd7", "space_group": "C2/m", "property": "magnetic ground state among collinear orders", "method": {"name": "r²SCAN", "program": "dft", "known_error": "On metals of V to Ni other than oxides and halides in our tests, it told rightly whether a magnet has a net moment or is an antiferromagnet in 82 of 96, made strong magnets' net moments 14% too large on average, and gave moments to 13 of 22 that have no magnetic order. Its competing phases and elements may have used one too. Put on one zero, their energies agreed within 0.13 meV per atom in nine of ten, but about one magnetic run in fifty ended in another state."}, "notes": ["The moments are spins alone, and a site's is that within a sphere whose radius is about 0.4 of its atom's shortest bond.", "A label such as Fe1 counts that element's sites, in the structure's order.", "Moments that are too large can reverse the polarisation's sign, as they do in iron.", "r²SCAN puts the magnetic metals Cr, Fe and Co too low in energy beside many of their compounds, so one that has been made can seem unstable, most of all where that element is among its competing phases.", "In our tests r²SCAN made most magnetic metals' net moments too large, a few by over half. A weak moment can be several times too large, and even a large one may not be real."], "caution": "Some of these results are doubtful; see the notes after them.", "values": {"magnetic_order": "ferromagnetic", "kind_of_order_is_decided_in_this_method": true, "net_moment_μB_per_formula_unit": 17.78, "magnetisation_T": 1.23, "site_moments_μB": {"Fe1": 3.42, "Fe2": 3.18, "Fe3": 3.27, "Pd1": 0.28, "Pd2": 0.27, "Pd3": 0.29, "Pd4": 0.34}, "spin_polarisation_at_fermi_level_percent": -61, "list_of_orders": [{"order": "parallel spins", "energy_meV_per_magnetic_atom": 0}, {"order": "spins opposed in none of the Fe2–Fe3 pairs at 2.55 Å, none of the Fe2–Fe2 pairs at 2.55 Å, none of the Fe1–Fe3 pairs at 3.65 Å and all at 4.64 Å", "energy_meV_per_magnetic_atom": 31}, {"order": "spins opposed in none of the Fe2–Fe3 pairs at 2.55 Å, none of the Fe2–Fe2 pairs at 2.55 Å, all of the Fe1–Fe3 pairs at 3.65 Å and none at 4.64 Å", "energy_meV_per_magnetic_atom": 54}, {"order": "spins opposed in all of the Fe2–Fe3 pairs at 2.55 Å, none of the Fe2–Fe2 pairs at 2.55 Å, none of the Fe1–Fe3 pairs at 3.65 Å and none at 4.64 Å", "energy_meV_per_magnetic_atom": 204}]}, "structure": {"cell": {"a": 13.51, "b": 2.786, "c": 9.222, "beta": 104.72}, "sites": [["Fe", "2a", 0, 0, 0], ["Fe", "4i", 0.1752, 0, 0.5181], ["Fe", "4i", 0.2587, 0, 0.2459], ["Pd", "2d", 0, 0.5, 0.5], ["Pd", "4i", 0.0801, 0, 0.7553], ["Pd", "4i", 0.3357, 0, 0.9889], ["Pd", "4i", 0.3971, 0, 0.7285]], "relaxed_in": "r²SCAN", "starting_structure": "a calculated one from the Alexandria database"}, "ground_state": {"method": "r²SCAN", "program": "dft", "energy_above_hull_meV_per_atom": 34}, "notes_on_the_results": {"notes": ["By their coarse meshes of k-points, the list's energies can be several meV off.", "The polarisation is averaged over about 0.1 eV, and is negative since it favours the minority spin.", "This is the lowest state found from 31 collinear starts. The list's distances and energies, per Fe, are from rougher runs with fewer k-points, on the structure relaxed from parallel spins. With the two compared states relaxed and with the full k-points, the best other state lies 29 meV per Fe higher. The list leaves out further states, from +71 up."]}}